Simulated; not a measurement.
{"formula": "MgTiCoIr", "space_group": "F-43m", "property": "Mössbauer parameters", "of": {"nucleus": "193Ir"}, "method": {"name": "r²SCAN", "program": "dft", "known_error": "These runs use the DFT code's usual PAW data, as the ground state did."}, "notes": ["The hyperfine field rests on the calculated magnetic order, leaves out its orbital and dipolar parts, which can be as large, and isn't given as a value. It has hardly been tested at this nucleus, and may be several times off.", "Spin–orbit coupling is left out, which can move the gradients at and beside Ir. In our tests it moved some heavy elements' by next to nothing, and Bi's in Bi₂Se₃ by over half.", "The gradients are those of the magnetic state, whose order, uneven filling of the orbitals or slight distortion can give a site a gradient or an asymmetry that the structure's symmetry forbids.", "The remaining notes are on the crystal's structure and ground state.", "r²SCAN puts the magnetic metals Cr, Fe and Co too low in energy beside many of their compounds, so one that has been made can seem unstable, most of all where that element is among its competing phases.", "r²SCAN can give a metal moments that are too large, or that the real one lacks, and can choose the wrong order."], "caution": "The crystal's structure or ground state is in some doubt; see the notes after the results.", "values": {"sites": {"Ir": {"isomer_shift_mm_per_s": 1.53, "quadrupole_splitting_mm_per_s": -0.12, "contact_hyperfine_field_T": null}}}, "structure": {"cell": {"a": 6.07}, "sites": [["Mg", "4a", 0, 0, 0], ["Ti", "4b", 0.5, 0.5, 0.5], ["Co", "4c", 0.25, 0.25, 0.25], ["Ir", "4d", 0.75, 0.75, 0.75]], "relaxed_in": "r²SCAN", "starting_structure": "a calculated one from the Alexandria database"}, "ground_state": {"method": "r²SCAN", "program": "dft", "energy_above_hull_meV_per_atom": 27, "magnetic_order": "antiferromagnetic"}, "notes_on_the_results": {"notes": ["The parameters are for atoms at rest. Velocities are for the γ ray of 73 keV. The splitting has the sign of eQVzz, for the ground level's tabulated quadrupole moment Q of +751 mb (Stone, IAEA, INDC(NDS)-0833, 2021).", "At Ir, a coarser mesh of k-points changes the quadrupole splitting by 0.04 mm/s.", "So its gradient, in 10²¹ V/m², isn't given as a value: Vzz = −0.77 along ⟨100⟩ and η = 0.", "At Ir the calculation gives a contact hyperfine field of size 8.1 T.", "By Löwdin's projections in the DFT code, Ir's d orbitals hold 8.29 electrons, and dxy + dx²−y² − (dxz + dyz)/2 − dz² is 0.00, with z along the axis of Vzz. These counts move charge from anions to cations, so they compare only between sites with like neighbours, and to about 0.03 electron. A positive imbalance makes Vzz more positive, but uneven p orbitals, which aren't counted, often outweigh it.", "The isomer shift is against Ir metal, from the density at the nucleus by a straight line that is fitted to the measured shifts of 7 sites. So few sites make the known error itself unsure, and five of them are complex ions, which we calculated in salts of our own choice.", "The structure's symmetry would allow no gradient at Ir, but the magnetic order, or a distortion too slight to be shown, breaks that symmetry.", "The remaining notes are on the crystal's structure and ground state.", "In its magnetic order, a distortion strains the crystal by up to 0.2%, which is averaged out in the structure that is given."]}, "run_times": {"this_property": ["r²SCAN single point with electric field gradients (16 atoms, 864 k-points, spin-polarised): 2.8 min on 16 vCPUs (Intel Xeon).", "r²SCAN single point with electric field gradients on a coarser k-mesh as a check (16 atoms, 392 k-points, spin-polarised): 3.5 min on 4 vCPUs (Intel Xeon).", "r²SCAN single point (16 atoms, 1,024 k-points, spin-polarised): 3.7 min on 16 vCPUs (AMD EPYC).", "Together these used 2.0 vCPU-hours."]}}